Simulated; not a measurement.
{"formula": "La2ScRhO6", "space_group": "P2_1/c", "property": "Seebeck coefficient against doping and temperature", "of": {"carriers": "electrons"}, "method": {"name": "Boltzmann equation at a constant relaxation time, on r²SCAN's bands with spin–orbit coupling", "program": "The DFT code and BoltzTraP2 26.3.1", "known_error": "In our only tests with gaps over 1 eV in r²SCAN, on three oxides and TiCoSb, whose gaps reach 2.2 eV, it fell short of all 14 measured coefficients, typically by a third."}, "notes": ["BoltzTraP2 interpolated the bands from 277 k-points that symmetry leaves distinct, and misses further points near the edges by about 1 meV.", "Each mass is that of one parabolic band with as many electrons and the same conductivity or Seebeck coefficient.", "The values without an axis are for grains of all orientations side by side. In so low a symmetry the axes are the conductivity's principal ones, which are found anew at each doping and temperature.", "While one sign of carrier conducts, the coefficient depends on how the relaxation time changes with energy, and not on its length. The second set of values has scattering in proportion to the density of states, which in doped crystals missed measurements by more, nearly always falling short, and sometimes had the wrong sign.", "Doping only moves the Fermi level in the static crystal's bands, which is crude at 10²¹ per cm³. Phonon drag and polarons are left out, and whether the crystal can be so doped or so heated isn't calculated.", "The remaining notes are on the crystal's structure and ground state.", "In our tests on compounds of Rh, Ir, Pd, Pt or Au with oxygen or a halogen, the gap in r²SCAN was typically 30 to 50% narrower than HSE06's, which may itself be too wide."], "caution": "Some of these results are doubtful; see the notes after them.", "structure": {"cell": {"a": 5.618, "b": 5.716, "c": 9.741, "beta": 124.95}, "sites": [["La", "4e", 0.2611, 0.0455, 0.7507], ["Sc", "2a", 0, 0, 0], ["Rh", "2d", 0.5, 0, 0.5], ["O", "4e", 0.1636, 0.0239, 0.2518], ["O", "4e", 0.255, 0.7062, 0.0472], ["O", "4e", 0.3422, 0.2083, 0.0461]], "relaxed_in": "r²SCAN", "starting_structure": "a guess, made by putting other elements into another crystal's structure, and relaxing or resizing it with learned potentials"}, "values": {"net_doping_per_cm3": [1e+18, 1e+19, 1e+20, 1e+21], "seebeck_coefficient_microvolt_per_K": {"300 K": [-640, -444, -262, -107], "600 K": [-745, -547, -350, -163], "900 K": [-788, -589, -391, -197]}, "seebeck_coefficient_with_scattering_by_density_of_states_microvolt_per_K": {"300 K": [-496, -303, -142, -72], "600 K": [-654, -456, -267, -119], "900 K": [-724, -526, -331, -153]}, "seebeck_coefficient_by_axis_microvolt_per_K": {"best conducting": {"300 K": [-619, -423, -241, -91], "600 K": [-724, -526, -330, -146], "900 K": [-770, -572, -374, -182]}, "second": {"300 K": [-663, -467, -284, -119], "600 K": [-763, -564, -367, -174], "900 K": [-800, -602, -403, -206]}, "third": {"300 K": [-662, -466, -282, -117], "600 K": [-760, -562, -365, -172], "900 K": [-798, -600, -402, -205]}}, "conductivity_over_relaxation_time_1e18_per_ohm_m_s": {"300 K": [0.024, 0.24, 2.3, 22], "600 K": [0.021, 0.21, 2.1, 20], "900 K": [0.019, 0.19, 1.9, 18]}, "conductivity_over_relaxation_time_by_axis_1e18_per_ohm_m_s": {"best conducting": {"300 K": [0.037, 0.37, 3.5, 28], "600 K": [0.028, 0.28, 2.7, 24], "900 K": [0.022, 0.22, 2.2, 20]}, "second": {"300 K": [0.017, 0.17, 1.7, 19], "600 K": [0.018, 0.18, 1.8, 18], "900 K": [0.017, 0.17, 1.7, 17]}, "third": {"300 K": [0.017, 0.17, 1.7, 19], "600 K": [0.018, 0.18, 1.8, 18], "900 K": [0.017, 0.17, 1.6, 16]}}, "fermi_level_above_the_conduction_band_bottom_eV": {"300 K": [-0.11, -0.05, 0.02, 0.12], "600 K": [-0.3, -0.18, -0.06, 0.09], "900 K": [-0.51, -0.33, -0.15, 0.05]}, "conductivity_mass_in_electron_masses": {"300 K": [1.2, 1.2, 1.2, 1.3], "600 K": [1.3, 1.3, 1.3, 1.4], "900 K": [1.5, 1.5, 1.5, 1.6]}, "seebeck_mass_in_electron_masses": {"300 K": [3.1, 3.2, 3.5, 3.9], "600 K": [3.5, 3.5, 3.5, 3.4], "900 K": [3.3, 3.3, 3.2, 3.1]}, "highest_power_factor_over_relaxation_time_1e10_W_per_m_K2_s": {"300 K": 26, "600 K": 52, "900 K": 68}, "doping_at_that_power_factor_per_cm3": {"300 K": 6e+20, "600 K": 1e+21, "900 K": 1e+21}, "seebeck_coefficient_at_that_power_factor_microvolt_per_K": {"300 K": -136, "600 K": -166, "900 K": -197}, "gap_of_these_bands_eV": 2.06}, "ground_state": {"method": "r²SCAN", "program": "dft", "energy_above_hull_meV_per_atom": 0, "magnetic_order": "none"}, "notes_on_the_results": {"notes": ["The bands have a gap of 2.06 eV, against a gap of 2.11 eV without spin–orbit coupling. r²SCAN puts empty f bands too low and filled ones too high, so these results would be unreliable if the narrow f bands of La lay near a band edge, which this calculation doesn't tell.", "Within 0.3 eV of their bottom, the conduction bands have minima at Γ (one valley), at the zone-boundary point k = (0, 0, 0.5) (one valley, 0.10 eV higher), at Γ (one valley, 0.10 eV higher), at the zone-boundary point k = (0.5, 0.5, −0.5) (one valley, 0.10 eV higher) and further off at other points. Here k is in the reciprocal axes of the conventional cell. Valleys with a barrier of under 15 meV between them count as one.", "The highest power factor is sought among the dopings of 10¹⁷ to 10²¹ per cm³ that give the coefficient the carriers' own sign, and leave the Fermi level within 0.5 eV of the gap. At 900 K it is still rising at one of those limits."]}, "run_times": {"this_property": ["r²SCAN+SOC single point with band energies, 3 runs (20 atoms, 36 k-points): from 26 s (bands at 48 k-points) to 79 s (bands at 195 k-points) on 16 vCPUs, summing to 2.3 min.", "BoltzTraP2, band interpolation and Boltzmann transport (20 atoms, 10 bands, 277 irreducible k-points): 6 s on 4 vCPUs (Intel Xeon).", "BoltzTraP2, band interpolation and search for valleys (20 atoms, 10 bands, 277 irreducible k-points): 3 s on 4 vCPUs (Intel Xeon).", "Together these used 38 vCPU-minutes."]}}